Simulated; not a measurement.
{"formula": "Cs2KNp2O7", "space_group": "P-1", "property": "magnetic ground state among collinear orders", "method": {"name": "r²SCAN+U (U = 1 eV on Np)", "program": "dft", "known_error": "Our tests don't give its error for the magnetic order of a compound of Np or Pu, and it can choose the wrong order, or give one to a crystal that really has none."}, "notes": ["The moments are spins alone, and a site's is that within a sphere whose radius is about 0.4 of its atom's shortest bond.", "A label such as Np1 counts that element's sites, in the structure's order.", "The values with spin–orbit coupling rest on a further run, with no atom moved and the spins started along c. All the others leave it out. A small change in an actinide's spin doesn't show that the coupling matters little.", "The moments on neptunium are the spins alone, without the orbital moment, which opposes the spin and is usually as large or larger. The real moments on neptunium, and their order, may be quite different, or they may vanish.", "With spin–orbit coupling a gap in r²SCAN+U is usually too narrow, so it needn't be nearer the real one than the gap without.", "With a U, an order of the f orbitals can distort a crystal far more than it really does."], "caution": "Some of these results are doubtful; see the notes after them.", "structure": {"cell": {"a": 6.139, "b": 6.142, "c": 12.184, "alpha": 89.86, "beta": 75.55, "gamma": 89.97}, "sites": [["Cs", "2i", 0.0584, 0.2504, 0.3819], ["Cs", "2i", 0.4404, 0.2494, 0.6197], ["K", "2i", 0.2494, 0.2494, 0.0001], ["Np", "2i", 0.159, 0.7505, 0.1809], ["Np", "2i", 0.3397, 0.7496, 0.8214], ["O", "2i", 0.0754, 0.7505, 0.3482], ["O", "2i", 0.0768, 0.4868, 0.8241], ["O", "2i", 0.0779, 0.0105, 0.8242], ["O", "2i", 0.2531, 0.7515, 0.9908], ["O", "2i", 0.3993, 0.9884, 0.1759], ["O", "2i", 0.4008, 0.5116, 0.176], ["O", "2i", 0.4232, 0.7473, 0.6591]], "relaxed_in": "r²SCAN+U (U = 1 eV on Np)", "starting_structure": "a calculated one from the Alexandria database"}, "values": {"magnetic_order": "antiferromagnetic", "kind_of_order_is_decided_in_this_method": true, "net_moment_μB_per_formula_unit": 0.0, "site_moments_μB": {"Np1": [1.07, -1.07], "Np2": [1.66, -1.66], "O4": [0.04, -0.04], "O1": [0.07, -0.07], "O7": [0.11, -0.11], "O5": [0.05, -0.05], "O2": [0.05, -0.05], "O6": [0.06, -0.06], "O3": [0.06, -0.06]}, "with_spin_orbit": {"sizes_of_spin_moments_μB": {"Np": {"from": 1.0, "to": 1.56}}}, "without_it_on_the_same_k_points": {"sizes_of_spin_moments_μB": {"Np": {"from": 1.07, "to": 1.66}}}, "list_of_orders_from_another_structure_or_filling": [{"order": "spins opposed in all of the Np–Np pairs at 4.21 Å, all at 4.33 Å and half at 8.17 Å", "energy_meV_per_magnetic_atom": -25}, {"order": "spins opposed in all of the Np–Np pairs at 4.21 Å, none at 4.33 Å and none at 8.17 Å", "energy_meV_per_magnetic_atom": -11.3}, {"order": "the ground state's order (spins opposed in all of the Np–Np pairs at 4.21 Å, none at 4.33 Å and all at 8.17 Å)", "energy_meV_per_magnetic_atom": -11.1}, {"order": "spins opposed in none of the Np–Np pairs at 4.21 Å, all at 4.33 Å and half at 8.17 Å", "energy_meV_per_magnetic_atom": -5.5}, {"order": "parallel spins", "energy_meV_per_magnetic_atom": 0}]}, "ground_state": {"method": "r²SCAN+U", "program": "dft", "energy_above_hull_meV_per_atom": 31}, "notes_on_the_results": {"notes": ["By their coarse meshes of k-points, the list's energies can be several meV off.", "The runs in the list of orders had another structure, spin state or filling of the orbitals than the ground state, so their energies don't measure the coupling of its spins.", "The crystal's structure is within 0.1 Å of space group Cmcm.", "The crystal's relaxation began in space group I4/mmm with 12 atoms in the primitive cell, and didn't keep that symmetry.", "Spins are opposed in all of the Np1–Np2 pairs at 4.24 Å and in none at 4.34 Å. The spins form alternating (001) layers, 4.2 to 7.6 Å apart. The pairs that O bridges at over 140° are Np–O–Np at 4.24 Å (179°), all opposed; and Np–O–Np at 4.34 Å (177 to 178°), all parallel.", "This is the lowest state found from nine collinear starts. The list's distances and energies, per Np, are from rougher runs with fewer k-points, on the structure to which parallel spins first relaxed. With the two compared states relaxed and with the full k-points, this state lies 9.5 meV per Np below parallel spins. The order that is lowest in the list ends 2.3 meV per Np above this one. The list leaves out further states, from 0.0 up. In the list, the states at −11.3, −11.1 and 0 are metals.", "Parallel spins gain 151 meV per Np by a distortion that changes the crystal's symmetry, to which an opposed order led, and the comparison allows for that. Much of that gain may come from another filling of the f orbitals, and not from the atoms' moves.", "The electrons with a U may settle in several states, and this is the lowest that a search found in this cell. The orbitals with a U have less symmetry than the starting structure, and the atoms were free to follow. A run that starts from free atoms' orbitals, with high parallel spins, ends instead in a metal. That lies 13 meV per atom above the lowest state that a search of the orbitals finds, with both on a starting guess that a learned potential had relaxed and DFT hadn't."]}}